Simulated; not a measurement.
{"formula": "Pt9ZnGa2", "space_group": "P4/mmm", "property": "Bader charges", "method": {"name": "r²SCAN, with Bader's analysis of the density", "program": "our DFT code", "known_error": "In our tests on over 100 crystals, our DFT code's and VASP's mean charges of an element differed by 0.01 e in the median, and by about 0.3 e at most, in perchlorates, where our DFT code's match a calculation with all the electrons."}, "notes": ["Sites are numbered by element in the order of the structure's list, and are given only where an element's atoms differ by 0.05 e or more.", "A Bader charge is not an oxidation state: in a salt it's usually smaller, and in an alloy it also counts how the atoms share the space.", "Our own script averages the atoms' charges, and gives any maximum of the density on a bond between two like atoms of a non-metal or metalloid to those atoms.", "Electrons between the atoms, as in an electride, count as an atom's unless the density has a maximum there.", "The values leave out spin–orbit coupling."], "structure": {"cell": {"a": 3.902, "c": 11.724}, "sites": [["Pt", "1a", 0, 0, 0], ["Pt", "2e", 0, 0.5, 0.5], ["Pt", "2g", 0, 0, 0.3336], ["Pt", "4i", 0, 0.5, 0.1665], ["Zn", "1c", 0.5, 0.5, 0], ["Ga", "2h", 0.5, 0.5, 0.3316]], "relaxed_in": "r²SCAN", "starting_structure": "a calculated one from the Alexandria database"}, "values": {"mean_charges_e": {"Pt": -0.31, "Zn": 0.81, "Ga": 1.0}, "charges_of_unlike_sites_e": {"Pt1": -0.26, "Pt2": -0.32, "Pt3": -0.34, "Pt4": -0.31}, "mean_basin_volumes_Å3": {"Pt": 16.5, "Zn": 9.7, "Ga": 10.2}}, "ground_state": {"method": "r²SCAN", "program": "our DFT code", "energy_above_hull_meV_per_atom": 18, "magnetic_order": "none"}, "run_times": {"this_property": ["Our DFT code, r²SCAN single point with Bader charges (12 atoms, 486 k-points): 25 s on 4 vCPUs (AMD EPYC)."]}}